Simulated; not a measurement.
{"formula": "NaTaO3", "space_group": "Pnma", "property": "infrared spectrum", "method": {"name": "r²SCAN, from the harmonic vibrations at Γ and the Born charges", "program": "dft", "known_error": "In our tests of r²SCAN on 200 measured infrared and Raman lines of 41 crystals, half of the frequencies were within 1.6% and nine in ten within 7%, soft ones worst, but no intensity was compared with a measurement."}, "notes": ["By symmetry, the optical modes are 7Ag + 5B1g + 7B2g + 5B3g, seen in Raman spectra alone; 9B1u + 7B2u + 9B3u, seen in infrared spectra alone; and 8Au, seen in neither.", "Only a few kinds of bond are examined in naming a mode's motion, so it may also stretch others.", "The lines are at their harmonic, transverse frequencies. Stability away from Γ wasn't calculated. Intensities are areas, averaged over directions and for a mole of the formula as it's written. A relative one has the largest as 100, and is null where symmetry forbids the line. Brackets give the direction of the field that is absorbed. Only the main shares of the kinetic energy are given.", "The values leave out spin–orbit coupling.", "The remaining notes are on the crystal's structure and ground state.", "In a wide-gap oxide of Ti, V, Nb, Ta, Mo or W, the gap in r²SCAN is typically 0 to 15% below the measured edge of absorption, by our tests.", "With spin–orbit coupling a gap in r²SCAN is usually too narrow, so it needn't be nearer the real one than the gap without."], "caution": "Some of these results are doubtful; see the notes after them.", "values": {"infrared_active_lines": 25, "strongest_line_cm-1": 81, "its_intensity_km_per_mol": 1600, "total_intensity_km_per_mol": 8988, "highest_polar_longitudinal_frequency_cm-1": 843, "lines": [{"frequency_cm-1": 56, "symmetry": "Au", "relative_intensity": null, "raman_active": false, "kinetic_energy": "Ta 100%"}, {"frequency_cm-1": 57, "symmetry": "B2u (∥ b)", "relative_intensity": 2, "raman_active": false, "kinetic_energy": "Ta 97%"}, {"frequency_cm-1": 57, "symmetry": "Au", "relative_intensity": null, "raman_active": false, "kinetic_energy": "Ta 99%"}, {"frequency_cm-1": 69, "symmetry": "B3u (∥ a)", "relative_intensity": 94, "raman_active": false, "kinetic_energy": "O 64%, Ta 28%"}, {"frequency_cm-1": 81, "symmetry": "B1u (∥ c)", "relative_intensity": 74, "raman_active": false, "kinetic_energy": "O 49%, Ta 39%"}, {"frequency_cm-1": 81, "symmetry": "B2u (∥ b)", "relative_intensity": 100, "raman_active": false, "kinetic_energy": "O 72%, Ta 25%", "motion": "stretches Ta–O"}, {"frequency_cm-1": 113, "symmetry": "Ag", "relative_intensity": null, "raman_active": true, "kinetic_energy": "O 88%"}, {"frequency_cm-1": 118, "symmetry": "B2g", "relative_intensity": null, "raman_active": true, "kinetic_energy": "O 95%"}, {"frequency_cm-1": 135, "symmetry": "B1u (∥ c)", "relative_intensity": 13, "raman_active": false, "kinetic_energy": "Na 65%, Ta 23%"}, {"frequency_cm-1": 136, "symmetry": "B2u (∥ b)", "relative_intensity": 0, "raman_active": false, "kinetic_energy": "O 44%, Na 36%, Ta 20%"}, {"frequency_cm-1": 142, "symmetry": "Ag", "relative_intensity": null, "raman_active": true, "kinetic_energy": "Na 92%"}, {"frequency_cm-1": 147, "symmetry": "Au", "relative_intensity": null, "raman_active": false, "kinetic_energy": "Na 57%, O 38%"}, {"frequency_cm-1": 153, "symmetry": "B3u (∥ a)", "relative_intensity": 15, "raman_active": false, "kinetic_energy": "Na 62%, Ta 21%, O 17%"}, {"frequency_cm-1": 160, "symmetry": "B2g", "relative_intensity": null, "raman_active": true, "kinetic_energy": "Na 96%"}, {"frequency_cm-1": 163, "symmetry": "B3u (∥ a)", "relative_intensity": 4, "raman_active": false, "kinetic_energy": "Na 68%, Ta 17%"}, {"frequency_cm-1": 169, "symmetry": "B1g", "relative_intensity": null, "raman_active": true, "kinetic_energy": "O 98%"}, {"frequency_cm-1": 174, "symmetry": "B3g", "relative_intensity": null, "raman_active": true, "kinetic_energy": "Na 97%"}, {"frequency_cm-1": 174, "symmetry": "Au", "relative_intensity": null, "raman_active": false, "kinetic_energy": "O 51%, Na 39%"}, {"frequency_cm-1": 185, "symmetry": "B1u (∥ c)", "relative_intensity": 9, "raman_active": false, "kinetic_energy": "Na 56%, O 28%, Ta 16%"}, {"frequency_cm-1": 193, "symmetry": "B3u (∥ a)", "relative_intensity": 2, "raman_active": false, "kinetic_energy": "Ta 62%, O 36%"}, {"frequency_cm-1": 195, "symmetry": "B2g", "relative_intensity": null, "raman_active": true, "kinetic_energy": "Na 97%"}, {"frequency_cm-1": 198, "symmetry": "B2u (∥ b)", "relative_intensity": 0, "raman_active": false, "kinetic_energy": "Na 53%, O 31%, Ta 16%"}, {"frequency_cm-1": 199, "symmetry": "B1g", "relative_intensity": null, "raman_active": true, "kinetic_energy": "Na 96%"}, {"frequency_cm-1": 212, "symmetry": "B1u (∥ c)", "relative_intensity": 0, "raman_active": false, "kinetic_energy": "O 40%, Na 36%, Ta 23%"}, {"frequency_cm-1": 212, "symmetry": "Ag", "relative_intensity": null, "raman_active": true, "kinetic_energy": "Na 88%"}, {"frequency_cm-1": 226, "symmetry": "Au", "relative_intensity": null, "raman_active": false, "kinetic_energy": "O 64%, Ta 34%"}, {"frequency_cm-1": 242, "symmetry": "B3u (∥ a)", "relative_intensity": 2, "raman_active": false, "kinetic_energy": "O 66%, Na 25%"}, {"frequency_cm-1": 248, "symmetry": "B1u (∥ c)", "relative_intensity": 1, "raman_active": false, "kinetic_energy": "O 59%, Ta 32%"}, {"frequency_cm-1": 250, "symmetry": "Ag", "relative_intensity": null, "raman_active": true, "kinetic_energy": "O 93%"}, {"frequency_cm-1": 264, "symmetry": "B3u (∥ a)", "relative_intensity": 3, "raman_active": false, "kinetic_energy": "O 40%, Ta 38%, Na 22%"}, {"frequency_cm-1": 301, "symmetry": "B2u (∥ b)", "relative_intensity": 17, "raman_active": false, "kinetic_energy": "Ta 69%, O 31%"}, {"frequency_cm-1": 302, "symmetry": "B1u (∥ c)", "relative_intensity": 21, "raman_active": false, "kinetic_energy": "O 52%, Ta 44%"}, {"frequency_cm-1": 306, "symmetry": "Au", "relative_intensity": null, "raman_active": false, "kinetic_energy": "Ta 52%, O 46%"}, {"frequency_cm-1": 317, "symmetry": "Ag", "relative_intensity": null, "raman_active": true, "kinetic_energy": "O 100%"}, {"frequency_cm-1": 319, "symmetry": "B1u (∥ c)", "relative_intensity": 0, "raman_active": false, "kinetic_energy": "O 87%"}, {"frequency_cm-1": 326, "symmetry": "B3g", "relative_intensity": null, "raman_active": true, "kinetic_energy": "O 97%"}, {"frequency_cm-1": 340, "symmetry": "B1g", "relative_intensity": null, "raman_active": true, "kinetic_energy": "O 98%"}, {"frequency_cm-1": 356, "symmetry": "B2g", "relative_intensity": null, "raman_active": true, "kinetic_energy": "O 99%"}, {"frequency_cm-1": 368, "symmetry": "B1u (∥ c)", "relative_intensity": 1, "raman_active": false, "kinetic_energy": "O 54%, Ta 39%"}, {"frequency_cm-1": 397, "symmetry": "B3u (∥ a)", "relative_intensity": 0, "raman_active": false, "kinetic_energy": "O 71%, Ta 27%"}, {"frequency_cm-1": 432, "symmetry": "B2g", "relative_intensity": null, "raman_active": true, "kinetic_energy": "O 99%"}, {"frequency_cm-1": 442, "symmetry": "B3u (∥ a)", "relative_intensity": 0, "raman_active": false, "kinetic_energy": "O 74%, Ta 26%"}, {"frequency_cm-1": 448, "symmetry": "B3g", "relative_intensity": null, "raman_active": true, "kinetic_energy": "O 100%"}, {"frequency_cm-1": 454, "symmetry": "Ag", "relative_intensity": null, "raman_active": true, "kinetic_energy": "O 100%"}, {"frequency_cm-1": 463, "symmetry": "B2g", "relative_intensity": null, "raman_active": true, "kinetic_energy": "O 100%"}, {"frequency_cm-1": 508, "symmetry": "Au", "relative_intensity": null, "raman_active": false, "kinetic_energy": "O 100%", "motion": "stretches Ta–O"}, {"frequency_cm-1": 527, "symmetry": "B2u (∥ b)", "relative_intensity": 0, "raman_active": false, "kinetic_energy": "O 100%", "motion": "stretches Ta–O"}, {"frequency_cm-1": 545, "symmetry": "Au", "relative_intensity": null, "raman_active": false, "kinetic_energy": "O 100%", "motion": "stretches Ta–O"}, {"frequency_cm-1": 551, "symmetry": "B3u (∥ a)", "relative_intensity": 68, "raman_active": false, "kinetic_energy": "O 100%", "motion": "stretches Ta–O"}, {"frequency_cm-1": 560, "symmetry": "B2u (∥ b)", "relative_intensity": 67, "raman_active": false, "kinetic_energy": "O 100%", "motion": "stretches Ta–O"}, {"frequency_cm-1": 567, "symmetry": "B1u (∥ c)", "relative_intensity": 62, "raman_active": false, "kinetic_energy": "O 100%", "motion": "stretches Ta–O"}, {"frequency_cm-1": 618, "symmetry": "B1g", "relative_intensity": null, "raman_active": true, "kinetic_energy": "O 100%", "motion": "stretches Ta–O"}, {"frequency_cm-1": 620, "symmetry": "B3g", "relative_intensity": null, "raman_active": true, "kinetic_energy": "O 100%", "motion": "stretches Ta–O"}, {"frequency_cm-1": 639, "symmetry": "Ag", "relative_intensity": null, "raman_active": true, "kinetic_energy": "O 100%", "motion": "stretches Ta–O"}, {"frequency_cm-1": 879, "symmetry": "B1g", "relative_intensity": null, "raman_active": true, "kinetic_energy": "O 99%", "motion": "stretches Ta–O"}, {"frequency_cm-1": 915, "symmetry": "B2g", "relative_intensity": null, "raman_active": true, "kinetic_energy": "O 100%", "motion": "stretches Ta–O"}, {"frequency_cm-1": 948, "symmetry": "B3g", "relative_intensity": null, "raman_active": true, "kinetic_energy": "O 100%", "motion": "stretches Ta–O"}]}, "structure": {"cell": {"a": 5.522, "b": 7.77, "c": 5.455}, "sites": [["Na", "4c", 0.0258, 0.25, 0.5047], ["Ta", "4a", 0, 0, 0], ["O", "4c", -0.0139, 0.25, 0.0693], ["O", "8d", 0.2129, 0.5355, 0.2881]], "relaxed_in": "r²SCAN", "starting_structure": "a measured one from the Crystallography Open Database"}, "ground_state": {"method": "r²SCAN", "program": "dft", "energy_above_hull_meV_per_atom": 0, "magnetic_order": "none"}, "notes_on_the_results": {"notes": ["The second strongest line, at 69 cm⁻¹, is 94% as strong as the strongest, so a small error could make them change places.", "The Born charges, as means over directions and each element's atoms, are 1.08 for Na, 8.18 for Ta and −3.09 for O. A line's dipole needn't follow from the mean Born charges, since their principal values run from −6.12 to −1.53 for O.", "The polar mode at 69 cm⁻¹ is so soft that a small error in the forces would move it far."]}, "run_times": {"this_property": ["r²SCAN DFPT Γ-point phonons, permittivity and Born charges with their ground state (20 atoms, 36 k-points, further k-points of its own for the field's response): 61 s on 16 vCPUs (AMD EPYC).", "r²SCAN DFPT Γ-point phonons with their ground state (20 atoms, 150 k-points): 60 s on 16 vCPUs (AMD EPYC).", "Together these used 32 vCPU-minutes."]}}